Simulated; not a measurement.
{"formula": "Ca2PtGa3", "space_group": "Cm", "property": "optical response and colour of a metal", "method": {"name": "r²SCAN", "program": "dft", "known_error": "In our tests on 21 metals, its reflectance near 633 nm missed the measured one by 4 percentage points in the median, but by 19 to 28 in copper, TiN and AuAl₂, and in an earlier test by 38 in VN."}, "notes": ["The spectrum is that of independent particles, without local fields or spin–orbit coupling. The free electrons' damping isn't calculated, but taken as 0.1 eV. The transitions between bands are smeared by 0.1 eV, and their lifetimes, which would smooth peaks and dips, are left out.", "A reflectance is a flat surface's at normal incidence, and the colour is that of its mirror reflection in daylight. They and ε are means over polarisations. The film is free-standing and has that mean ε, and the sunlight is AM1.5G. The sphere is far smaller than the wavelength, and a value for a range is a mean over photon energy.", "The lowest plasmon is taken as the first energy at which ε₁ rises through zero with an ε₂ under 2, or under 5 if that zero is sharp. The strongest peak of energy loss can lie far higher. Over 8 eV ε₁ often grazes zero, so the plasmon can be many eV wide, and another zero could have counted. Its energy hasn't been tested against measurement."], "structure": {"cell": {"a": 10.502, "b": 4.376, "c": 7.217, "beta": 131.93}, "sites": [["Ca", "2a", 0, 0, 0], ["Ca", "2a", 0.105, 0, 0.6039], ["Pt", "2a", 0.391, 0, 0.5897], ["Ga", "2a", 0.3839, 0, 0.2088], ["Ga", "2a", 0.7039, 0, 0.0068], ["Ga", "2a", 0.7248, 0, 0.4087]], "relaxed_in": "r²SCAN", "starting_structure": "a calculated one from the Alexandria database"}, "values": {"unscreened_plasma_energy_of_free_electrons_eV": 3.96, "least_unscreened_plasma_energy_over_polarisations_eV": 2.85, "polarisation_of_plasmon_and_onset": "in the direction in which the crystal conducts best", "lowest_plasmon_eV": 13.13, "interband_onset_eV": null, "reflectance_percent": {"450 nm": 53, "550 nm": 54, "633 nm": 54, "650 nm": 55}, "permittivity_at_633_nm": {"ε1": -1.5, "ε2": 19}, "interband_ε2": {"0.5 eV": 34, "0.75 eV": 48, "1 eV": 34, "1.25 eV": 32, "1.5 eV": 21, "2 eV": 19, "3 eV": 12, "5 eV": 5.9}, "plasmonic_quality_−ε1/ε2_at_633_nm": 0.08, "colour_CIELAB": {"L*": 78, "a*": -1, "b*": 0, "C*": 1}, "sunlight_absorbed_by_an_opaque_piece_percent": 42, "daylight_through_a_10_nm_film_percent": 25, "width_of_hyperbolic_range_eV": 0.0, "absorption_of_a_small_sphere_in_water_um2_per_um3": {"400 to 700 nm": 17, "700 to 1350 nm": 5.3}, "mean_interband_ε2_from_800_to_2500_nm": 36}, "ground_state": {"method": "r²SCAN", "program": "dft", "energy_above_hull_meV_per_atom": 2, "magnetic_order": "none"}, "notes_on_the_results": {"notes": ["The free electrons' plasma energy is 3.96 eV (4.6 along b, 4.2 nearly perpendicular to the bc plane and 2.9 at 3° from c). The plasmon is given for light polarised in the direction in which the crystal conducts best. With the transitions between bands, the lowest plasmon lies at 13.13 eV, where that polarisation's ε₁ rises through zero and ε₂, with the free electrons' part, is 0.60.", "Up to 8 eV, the mean ε₂ of the transitions between bands has a local peak of 51 at 0.7 eV. For light polarised in the direction in which the crystal conducts best, the ε₂ of the transitions between bands is already over 1 at 0.3 eV, the lowest energy that is looked at, so no onset is given. A clear window, in which it stays under 1 just above the plasmon, is looked for only where the plasmon lies under 5 eV.", "At 633 nm, depending on the polarisation, the reflectance runs from 50 to 56%, a contrast of 7 points by the unrounded values.", "The absorption of a small sphere of it in water has no strong, clear peak between 0.5 and 5 eV, but rises to 86 μm² per μm³ by 5 eV. The sphere's plasmon needs ε₁ near −3.5 and a small ε₂.", "From 0.93 eV to 1.89 eV, ε₁ is negative for one polarisation and positive for another, and that is the widest of several such stretches. But to count as hyperbolic it has to be larger in size than ε₂ in both, and no such range is 0.05 eV wide. Within that stretch it comes nearest at 1.44 eV, where ε is −16 + 24i at 62° from a and 9.5 + 22i at 21° from c."]}, "run_times": {"this_property": ["r²SCAN single point with independent-particle optics (6 atoms, 500 k-points, 51 empty bands): 67 min on 4 vCPUs (AMD EPYC)."]}}